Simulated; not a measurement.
{"formula": "BaThBr6", "space_group": "Pmma", "property": "point defect", "of": {"defect": "Se on Br's site", "site": ["Br", "4i", 0.0717, 0, 0.8622]}, "method": {"name": "HSE06 supercell at one k-point, with the atoms held where r²SCAN+rVV10 left them after a search in PBEsol, and corrected for its size", "program": "VASP 6.6.1, with our DFT code for the band gap and the permittivities, and pydefect 0.10.1 for the correction"}, "notes": ["Charges from +3 to −1 were calculated, in a supercell of 48 atoms whose images lie 10.5 Å apart. There, at one mean-value k-point, away from Γ, VASP relaxed 19 defect structures with PBEsol, and then, with r²SCAN+rVV10, the best at each charge that the defect held. A relaxation stops, often at its first step in the second functional, once it is predicted to gain under 4 meV more in the first or 8 meV in the second, and that gain is counted. One that runs out of steps may have up to 50 meV left. The size correction (after Kumagai and Oba) uses a static permittivity of 7.4 to 14.3 by axis. Of three sites it is on the one that is lowest at a charge of −1, by 0.07 and 0.36 eV in PBEsol. Its other charges were started only there, and on another site its levels may differ. Of the four sites that Br has, only three were calculated.", "Only the nearest neighbours are listed, so longer bonds may be left out.", "The remaining notes are on the crystal's structure and ground state.", "The gap of a halide in r²SCAN+rVV10 is typically 25 to 35% too narrow, by our tests.", "With spin–orbit coupling a gap in r²SCAN+rVV10 is usually too narrow, so it needn't be nearer the real one than the gap without."], "caution": "Some of these results are doubtful; see the notes after them.", "values": {"host_band_gap_eV": 4.0, "stable_charges": [3, 1, 0, -1], "transition_levels": [{"charges": "+3/+1", "above_valence_band_eV": 0.34, "below_conduction_band_eV": 3.65}, {"charges": "+1/0", "above_valence_band_eV": 1.39, "below_conduction_band_eV": 2.6}, {"charges": "0/-1", "above_valence_band_eV": 1.69, "below_conduction_band_eV": 2.31}]}, "structure": {"cell": {"a": 9.434, "b": 4.545, "c": 11.584}, "sites": [["Ba", "2e", 0.25, 0, 0.2472], ["Th", "2f", 0.25, 0.5, 0.7682], ["Br", "2e", 0.25, 0, 0.5899], ["Br", "2f", 0.25, 0.5, 0.0405], ["Br", "4i", 0.0717, 0, 0.8622], ["Br", "4j", 0.0366, 0.5, 0.3497]], "relaxed_in": "r²SCAN+rVV10", "starting_structure": "a calculated one from the Materials Project"}, "ground_state": {"method": "r²SCAN+rVV10", "program": "our DFT code", "energy_above_hull_meV_per_atom": 45, "magnetic_order": "none"}, "notes_on_the_results": {"notes": ["VASP then ran HSE06 on five of the defect's structures and on the perfect cell, with the atoms held. Those are the states that were stable in r²SCAN or might become so, and the hybrid hasn't tested any other charge. The valence-band top is the perfect cell's highest level, moved by r²SCAN's step from its k-point to the true top, and the gap of 4.0 eV is HSE06's by our DFT code. These values leave out spin–orbit coupling, which narrows the ground state's gap by 0.17 eV.", "As the Fermi level rises through the gap, the defect's charge goes from +3 to +1, then 0, then −1. (+3/+1) lies 0.34 eV above the valence-band top and 3.65 eV below the conduction-band bottom. It takes more than one electron at once (negative U), and there the charge +2 lies 0.27 eV higher. (+1/0) lies 1.39 eV above the valence-band top and 2.60 eV below the conduction-band bottom. (0/−1) lies 1.69 eV above the valence-band top and 2.31 eV below the conduction-band bottom.", "Counting from the valence-band top, the study from r²SCAN+rVV10's energies, in the same gap, has (+3/+1) at 0.35 eV; (+1/0) at 1.24 eV; (0/−1) at 1.65 eV.", "At a charge of −1, it has 2 Th at 2.83 Å, 1 Ba at 3.23 Å and 7 Br at 3.37 to 3.61 Å, where Br had 2 Th at 3.03 Å, 1 Ba at 3.29 Å and 7 Br at 3.36 to 3.57 Å. At a charge of 0, with one unpaired electron and 70% of the atoms' spin on one Se, it has 2 Th at 2.96 Å, 1 Ba at 3.33 Å and 7 Br at 3.35 to 3.55 Å, where Br had 2 Th at 3.03 Å, 1 Ba at 3.29 Å and 7 Br at 3.36 to 3.57 Å. At a charge of +1, it has 6 Br at 2.53 to 3.64 Å, 2 Th at 3.01 to 3.14 Å and 1 Ba at 3.31 Å, where Br had 2 Th at 3.03 Å, 1 Ba at 3.29 Å and 7 Br at 3.36 to 3.57 Å (of which 1 Br is now 3.69 Å away), and one Br atom has moved 1.2 Å towards the defect's site. At a charge of +3, it has 3 Br at 2.34 to 2.70 Å and 1 Ba at 3.38 Å, where Br had 2 Th at 3.03 Å, 1 Ba at 3.29 Å and 7 Br at 3.36 to 3.57 Å (of which 2 Th are now 3.53 to 4.86 Å away and 5 Br are now 3.71 to 4.40 Å away), and lies 1.7 Å off the site.", "At a charge of +3 and +1 at least one starting structure didn't settle, or rearranged the whole cell, and is left out. Much of the conduction-band bottom lies on Th, whose 5f levels r²SCAN+rVV10 misplaces, so the defect's levels are less sure than usual.", "In the study in r²SCAN, the last hole at a charge of +3 is bound hardly more deeply, if at all, than one that traps itself in the perfect crystal, which gains 0.44 eV with its self-interaction avoided. So it may belong or pass to the host, and that charge may not be stable. HSE06 often makes so wide a gap too narrow, by a few tenths of an eV or, in the widest, by over 2 eV, so levels may lie further from one edge or both than is given, and one just inside the true gap may be missed."], "on_the_method": {"known_error": "Only two deep acceptors' levels were checked, which were 0.06 and 0.13 eV deeper than measured."}}, "run_times": {"this_property": ["Our DFT code, r²SCAN single point, 2 runs (16 atoms): 12 s (20 k-points) and 25 s (84 k-points) on 4 vCPUs (AMD EPYC).", "Our DFT code, r²SCAN single point with band energies, 2 runs (16 atoms, 20 k-points): 8 s (bands at 26 k-points) and 18 s (bands at 55 k-points) on 16 vCPUs (AMD EPYC).", "Our DFT code, HSE06 single point with band energies (16 atoms, 20 k-points, bands at 2 k-points): 3.4 min on 16 vCPUs (Intel Xeon).", "Our DFT code, r²SCAN single point with band energies (16 atoms, 63 k-points, bands at 4 k-points): 12 s on 4 vCPUs (Intel Xeon).", "Our DFT code, r²SCAN DFPT Γ-point phonons, permittivity and Born charges with their ground state (16 atoms, 20 k-points, further k-points of its own for the field's response): 46 s on 16 vCPUs (Intel Xeon).", "pydefect, finite-size charge corrections, 24 runs: 2 to 4 s each on 4 vCPUs, summing to 54 s.", "Its runs, timed or not, include those on the perfect crystal, and the semilocal search for the defect's structures."]}}